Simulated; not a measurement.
{"formula": "Dy3NTe3", "space_group": "P2_1/c", "property": "infrared spectrum", "method": {"name": "r²SCAN+rVV10, from the harmonic vibrations at Γ and the Born charges, with the response to a field in r²SCAN", "program": "our DFT code", "known_error": "In our tests of r²SCAN on 200 measured infrared and Raman lines of 41 crystals, half of the frequencies were within 1.6% and nine in ten within 7%, soft ones worst, but no intensity was compared with a measurement; none of those tests used our PAW files with 4f in the core."}, "notes": ["By symmetry, the optical modes are 21Ag + 21Bg, seen in Raman spectra alone; and 20Au + 19Bu, seen in infrared spectra alone.", "Only a few kinds of bond are examined in naming a mode's motion, so it may also stretch others.", "The lines are at their harmonic, transverse frequencies. Stability away from Γ wasn't calculated. Intensities are areas, averaged over directions and for a mole of the formula as it's written. A relative one has the largest as 100, and is null where symmetry forbids the line. Brackets give the direction of the field that is absorbed. Only the main shares of the kinetic energy are given.", "The values leave out spin–orbit coupling.", "The remaining notes are on the crystal's structure and ground state.", "Dy is calculated as trivalent, with its 4f electrons held in the core, so their moment and levels are left out. Its PAW file is pslibrary's, regenerated with an added f projector that was set by agreement with VASP.", "The gap in r²SCAN+rVV10 is typically 20 to 30% too narrow, by our tests.", "With spin–orbit coupling a gap in r²SCAN+rVV10 is usually too narrow, so it needn't be nearer the real one than the gap without.", "The ground state's values with spin–orbit coupling are our DFT code's without it, plus the changes that VASP finds in r²SCAN, since our DFT code can't add it with our PAW files that hold 4f electrons in the core."], "caution": "Some of these results are doubtful; see the notes after them.", "structure": {"cell": {"a": 8.056, "b": 11.887, "c": 8.602, "beta": 109.09}, "sites": [["Dy", "4e", 0.1021, 0.0229, 0.3612], ["Dy", "4e", 0.2676, 0.7094, 0.1555], ["Dy", "4e", 0.3403, 0.0885, 0.7952], ["N", "4e", 0.1736, 0.5347, 0.1237], ["Te", "4e", 0.0079, 0.234, 0.6873], ["Te", "4e", 0.2745, 0.5196, 0.5841], ["Te", "4e", 0.4537, 0.1901, 0.5162]], "relaxed_in": "r²SCAN+rVV10", "starting_structure": "a calculated one from the Materials Project"}, "values": {"infrared_active_lines": 39, "strongest_line_cm-1": 541, "its_intensity_km_per_mol": 1389, "total_intensity_km_per_mol": 5210, "highest_polar_longitudinal_frequency_cm-1": 586, "lines": [{"frequency_cm-1": 34, "symmetry": "Ag", "relative_intensity": null, "raman_active": true, "kinetic_energy": "Dy 57%, Te 43%"}, {"frequency_cm-1": 36, "symmetry": "Ag", "relative_intensity": null, "raman_active": true, "kinetic_energy": "Te 54%, Dy 46%"}, {"frequency_cm-1": 39, "symmetry": "Au (∥ b)", "relative_intensity": 0, "raman_active": false, "kinetic_energy": "Dy 52%, Te 47%"}, {"frequency_cm-1": 44, "symmetry": "Bg", "relative_intensity": null, "raman_active": true, "kinetic_energy": "Dy 50%, Te 50%"}, {"frequency_cm-1": 51, "symmetry": "Au (∥ b)", "relative_intensity": 0, "raman_active": false, "kinetic_energy": "Dy 78%, Te 20%", "motion": "shifts Dy₆N₂ groups"}, {"frequency_cm-1": 53, "symmetry": "Bu (⊥ b)", "relative_intensity": 1, "raman_active": false, "kinetic_energy": "Te 67%, Dy 32%"}, {"frequency_cm-1": 56, "symmetry": "Bu (⊥ b)", "relative_intensity": 0, "raman_active": false, "kinetic_energy": "Te 58%, Dy 42%"}, {"frequency_cm-1": 58, "symmetry": "Bg", "relative_intensity": null, "raman_active": true, "kinetic_energy": "Dy 59%, Te 41%", "motion": "turns Dy₆N₂ groups"}, {"frequency_cm-1": 58, "symmetry": "Au (∥ b)", "relative_intensity": 0, "raman_active": false, "kinetic_energy": "Dy 56%, Te 43%"}, {"frequency_cm-1": 59, "symmetry": "Bg", "relative_intensity": null, "raman_active": true, "kinetic_energy": "Dy 62%, Te 37%"}, {"frequency_cm-1": 60, "symmetry": "Ag", "relative_intensity": null, "raman_active": true, "kinetic_energy": "Te 51%, Dy 48%"}, {"frequency_cm-1": 68, "symmetry": "Ag", "relative_intensity": null, "raman_active": true, "kinetic_energy": "Te 70%, Dy 30%"}, {"frequency_cm-1": 69, "symmetry": "Au (∥ b)", "relative_intensity": 5, "raman_active": false, "kinetic_energy": "Te 61%, Dy 39%"}, {"frequency_cm-1": 70, "symmetry": "Bg", "relative_intensity": null, "raman_active": true, "kinetic_energy": "Te 65%, Dy 35%"}, {"frequency_cm-1": 71, "symmetry": "Bu (⊥ b)", "relative_intensity": 1, "raman_active": false, "kinetic_energy": "Te 67%, Dy 33%"}, {"frequency_cm-1": 71, "symmetry": "Ag", "relative_intensity": null, "raman_active": true, "kinetic_energy": "Dy 56%, Te 44%"}, {"frequency_cm-1": 74, "symmetry": "Au (∥ b)", "relative_intensity": 0, "raman_active": false, "kinetic_energy": "Te 65%, Dy 34%"}, {"frequency_cm-1": 76, "symmetry": "Ag", "relative_intensity": null, "raman_active": true, "kinetic_energy": "Te 89%"}, {"frequency_cm-1": 76, "symmetry": "Bu (⊥ b)", "relative_intensity": 6, "raman_active": false, "kinetic_energy": "Dy 70%, Te 28%"}, {"frequency_cm-1": 78, "symmetry": "Au (∥ b)", "relative_intensity": 0, "raman_active": false, "kinetic_energy": "Te 50%, Dy 49%"}, {"frequency_cm-1": 79, "symmetry": "Bg", "relative_intensity": null, "raman_active": true, "kinetic_energy": "Te 81%, Dy 19%"}, {"frequency_cm-1": 84, "symmetry": "Bu (⊥ b)", "relative_intensity": 4, "raman_active": false, "kinetic_energy": "Te 62%, Dy 38%"}, {"frequency_cm-1": 86, "symmetry": "Ag", "relative_intensity": null, "raman_active": true, "kinetic_energy": "Dy 55%, Te 44%"}, {"frequency_cm-1": 86, "symmetry": "Bg", "relative_intensity": null, "raman_active": true, "kinetic_energy": "Te 67%, Dy 32%"}, {"frequency_cm-1": 87, "symmetry": "Au (∥ b)", "relative_intensity": 0, "raman_active": false, "kinetic_energy": "Te 73%, Dy 26%"}, {"frequency_cm-1": 88, "symmetry": "Bu (⊥ b)", "relative_intensity": 0, "raman_active": false, "kinetic_energy": "Dy 70%, Te 29%", "motion": "shifts Dy₆N₂ groups"}, {"frequency_cm-1": 93, "symmetry": "Bg", "relative_intensity": null, "raman_active": true, "kinetic_energy": "Dy 53%, Te 46%"}, {"frequency_cm-1": 96, "symmetry": "Ag", "relative_intensity": null, "raman_active": true, "kinetic_energy": "Te 58%, Dy 42%"}, {"frequency_cm-1": 99, "symmetry": "Ag", "relative_intensity": null, "raman_active": true, "kinetic_energy": "Dy 61%, Te 38%", "motion": "stretches Dy–Te"}, {"frequency_cm-1": 100, "symmetry": "Bu (⊥ b)", "relative_intensity": 2, "raman_active": false, "kinetic_energy": "Te 76%, Dy 24%", "motion": "stretches Dy–Te"}, {"frequency_cm-1": 102, "symmetry": "Bg", "relative_intensity": null, "raman_active": true, "kinetic_energy": "Te 51%, Dy 49%"}, {"frequency_cm-1": 104, "symmetry": "Bu (⊥ b)", "relative_intensity": 2, "raman_active": false, "kinetic_energy": "Dy 66%, Te 33%", "motion": "bends Dy₆N₂ groups"}, {"frequency_cm-1": 105, "symmetry": "Au (∥ b)", "relative_intensity": 2, "raman_active": false, "kinetic_energy": "Dy 75%, Te 24%", "motion": "bends Dy₆N₂ groups"}, {"frequency_cm-1": 105, "symmetry": "Bu (⊥ b)", "relative_intensity": 2, "raman_active": false, "kinetic_energy": "Dy 57%, Te 43%", "motion": "stretches Dy–Te"}, {"frequency_cm-1": 106, "symmetry": "Au (∥ b)", "relative_intensity": 0, "raman_active": false, "kinetic_energy": "Te 75%, Dy 25%", "motion": "stretches Dy–Te"}, {"frequency_cm-1": 107, "symmetry": "Bg", "relative_intensity": null, "raman_active": true, "kinetic_energy": "Te 53%, Dy 47%"}, {"frequency_cm-1": 112, "symmetry": "Bg", "relative_intensity": null, "raman_active": true, "kinetic_energy": "Dy 66%, Te 33%", "motion": "bends Dy₆N₂ groups"}, {"frequency_cm-1": 113, "symmetry": "Au (∥ b)", "relative_intensity": 0, "raman_active": false, "kinetic_energy": "Dy 61%, Te 39%", "motion": "bends Dy₆N₂ groups"}, {"frequency_cm-1": 114, "symmetry": "Ag", "relative_intensity": null, "raman_active": true, "kinetic_energy": "Te 65%, Dy 35%"}, {"frequency_cm-1": 115, "symmetry": "Ag", "relative_intensity": null, "raman_active": true, "kinetic_energy": "Dy 70%, Te 30%", "motion": "bends Dy₆N₂ groups"}, {"frequency_cm-1": 116, "symmetry": "Bg", "relative_intensity": null, "raman_active": true, "kinetic_energy": "Te 63%, Dy 37%"}, {"frequency_cm-1": 117, "symmetry": "Bu (⊥ b)", "relative_intensity": 2, "raman_active": false, "kinetic_energy": "Te 51%, Dy 48%", "motion": "stretches Dy–Te"}, {"frequency_cm-1": 117, "symmetry": "Au (∥ b)", "relative_intensity": 0, "raman_active": false, "kinetic_energy": "Te 52%, Dy 48%", "motion": "stretches Dy–Te"}, {"frequency_cm-1": 123, "symmetry": "Bg", "relative_intensity": null, "raman_active": true, "kinetic_energy": "Dy 59%, Te 40%", "motion": "bends Dy₆N₂ groups"}, {"frequency_cm-1": 126, "symmetry": "Bu (⊥ b)", "relative_intensity": 6, "raman_active": false, "kinetic_energy": "Te 80%, Dy 20%", "motion": "stretches Dy–Te"}, {"frequency_cm-1": 129, "symmetry": "Ag", "relative_intensity": null, "raman_active": true, "kinetic_energy": "Dy 85%, Te 15%", "motion": "bends Dy₆N₂ groups"}, {"frequency_cm-1": 131, "symmetry": "Au (∥ b)", "relative_intensity": 0, "raman_active": false, "kinetic_energy": "Te 56%, Dy 44%", "motion": "stretches Dy–Te"}, {"frequency_cm-1": 131, "symmetry": "Ag", "relative_intensity": null, "raman_active": true, "kinetic_energy": "Te 76%, Dy 24%", "motion": "stretches Dy–Te"}, {"frequency_cm-1": 132, "symmetry": "Au (∥ b)", "relative_intensity": 0, "raman_active": false, "kinetic_energy": "Te 71%, Dy 29%", "motion": "stretches Dy–Te"}, {"frequency_cm-1": 132, "symmetry": "Bg", "relative_intensity": null, "raman_active": true, "kinetic_energy": "Te 73%, Dy 27%", "motion": "stretches Dy–Te"}, {"frequency_cm-1": 134, "symmetry": "Ag", "relative_intensity": null, "raman_active": true, "kinetic_energy": "Te 81%, Dy 19%", "motion": "stretches Dy–Te"}, {"frequency_cm-1": 137, "symmetry": "Bu (⊥ b)", "relative_intensity": 0, "raman_active": false, "kinetic_energy": "Te 86%", "motion": "stretches Dy–Te"}, {"frequency_cm-1": 137, "symmetry": "Ag", "relative_intensity": null, "raman_active": true, "kinetic_energy": "Dy 80%, Te 19%", "motion": "bends Dy₆N₂ groups"}, {"frequency_cm-1": 139, "symmetry": "Bg", "relative_intensity": null, "raman_active": true, "kinetic_energy": "Dy 66%, Te 33%", "motion": "stretches Dy–Te"}, {"frequency_cm-1": 141, "symmetry": "Au (∥ b)", "relative_intensity": 3, "raman_active": false, "kinetic_energy": "Dy 53%, Te 47%", "motion": "stretches Dy–Te"}, {"frequency_cm-1": 141, "symmetry": "Bu (⊥ b)", "relative_intensity": 17, "raman_active": false, "kinetic_energy": "Dy 51%, Te 49%", "motion": "stretches Dy–Te"}, {"frequency_cm-1": 144, "symmetry": "Au (∥ b)", "relative_intensity": 4, "raman_active": false, "kinetic_energy": "Te 63%, Dy 37%", "motion": "stretches Dy–Te"}, {"frequency_cm-1": 145, "symmetry": "Bg", "relative_intensity": null, "raman_active": true, "kinetic_energy": "Te 61%, Dy 39%", "motion": "stretches Dy–Te"}, {"frequency_cm-1": 148, "symmetry": "Bg", "relative_intensity": null, "raman_active": true, "kinetic_energy": "Te 53%, Dy 47%", "motion": "stretches Dy–Te"}, {"frequency_cm-1": 148, "symmetry": "Ag", "relative_intensity": null, "raman_active": true, "kinetic_energy": "Te 67%, Dy 33%", "motion": "stretches Dy–Te"}, {"frequency_cm-1": 149, "symmetry": "Bu (⊥ b)", "relative_intensity": 10, "raman_active": false, "kinetic_energy": "Dy 52%, Te 48%", "motion": "stretches Dy–Te"}, {"frequency_cm-1": 151, "symmetry": "Au (∥ b)", "relative_intensity": 2, "raman_active": false, "kinetic_energy": "Te 63%, Dy 37%", "motion": "stretches Dy–Te"}, {"frequency_cm-1": 153, "symmetry": "Ag", "relative_intensity": null, "raman_active": true, "kinetic_energy": "Te 55%, Dy 44%", "motion": "stretches Dy–Te"}, {"frequency_cm-1": 157, "symmetry": "Bu (⊥ b)", "relative_intensity": 1, "raman_active": false, "kinetic_energy": "Dy 67%, Te 33%", "motion": "bends Dy₆N₂ groups"}, {"frequency_cm-1": 160, "symmetry": "Bg", "relative_intensity": null, "raman_active": true, "kinetic_energy": "Dy 52%, Te 47%", "motion": "stretches Dy–Te"}, {"frequency_cm-1": 168, "symmetry": "Bu (⊥ b)", "relative_intensity": 1, "raman_active": false, "kinetic_energy": "Dy 97%", "motion": "stretches Dy–N"}, {"frequency_cm-1": 178, "symmetry": "Au (∥ b)", "relative_intensity": 0, "raman_active": false, "kinetic_energy": "Dy 93%", "motion": "stretches Dy–N"}, {"frequency_cm-1": 186, "symmetry": "Bg", "relative_intensity": null, "raman_active": true, "kinetic_energy": "Dy 95%", "motion": "stretches Dy–N symmetrically"}, {"frequency_cm-1": 187, "symmetry": "Ag", "relative_intensity": null, "raman_active": true, "kinetic_energy": "Dy 98%", "motion": "stretches Dy–N symmetrically"}, {"frequency_cm-1": 393, "symmetry": "Bg", "relative_intensity": null, "raman_active": true, "kinetic_energy": "N 98%", "motion": "stretches Dy–N antisymmetrically"}, {"frequency_cm-1": 396, "symmetry": "Ag", "relative_intensity": null, "raman_active": true, "kinetic_energy": "N 98%", "motion": "stretches Dy–N antisymmetrically"}, {"frequency_cm-1": 445, "symmetry": "Bu (⊥ b)", "relative_intensity": 76, "raman_active": false, "kinetic_energy": "N 96%", "motion": "stretches Dy–N"}, {"frequency_cm-1": 449, "symmetry": "Au (∥ b)", "relative_intensity": 0, "raman_active": false, "kinetic_energy": "N 97%", "motion": "stretches Dy–N"}, {"frequency_cm-1": 475, "symmetry": "Bu (⊥ b)", "relative_intensity": 88, "raman_active": false, "kinetic_energy": "N 96%", "motion": "stretches Dy–N"}, {"frequency_cm-1": 478, "symmetry": "Au (∥ b)", "relative_intensity": 19, "raman_active": false, "kinetic_energy": "N 96%", "motion": "stretches Dy–N"}, {"frequency_cm-1": 534, "symmetry": "Ag", "relative_intensity": null, "raman_active": true, "kinetic_energy": "N 98%", "motion": "stretches Dy–N antisymmetrically"}, {"frequency_cm-1": 540, "symmetry": "Bg", "relative_intensity": null, "raman_active": true, "kinetic_energy": "N 98%", "motion": "stretches Dy–N"}, {"frequency_cm-1": 541, "symmetry": "Au (∥ b)", "relative_intensity": 100, "raman_active": false, "kinetic_energy": "N 97%", "motion": "stretches Dy–N antisymmetrically"}, {"frequency_cm-1": 545, "symmetry": "Bg", "relative_intensity": null, "raman_active": true, "kinetic_energy": "N 98%", "motion": "stretches Dy–N symmetrically"}, {"frequency_cm-1": 552, "symmetry": "Ag", "relative_intensity": null, "raman_active": true, "kinetic_energy": "N 98%", "motion": "stretches Dy–N symmetrically"}, {"frequency_cm-1": 572, "symmetry": "Bu (⊥ b)", "relative_intensity": 14, "raman_active": false, "kinetic_energy": "N 97%", "motion": "stretches Dy–N antisymmetrically"}]}, "ground_state": {"method": "r²SCAN+rVV10", "program": "our DFT code", "energy_above_hull_meV_per_atom": 0, "magnetic_order_without_4f_moments": "none"}, "notes_on_the_results": {"notes": ["The second strongest line, at 475 cm⁻¹, is 88% as strong as the strongest, so a small error could make them change places.", "The Born charges, as means over directions and each element's atoms, are 4.01 for Dy, −4.24 for N and −2.59 for Te. A line's dipole needn't follow from the mean Born charges, since their principal values run from 3.06 to 4.62 for Dy and from −3.68 to −1.74 for Te.", "The remaining notes are on the crystal's structure and ground state.", "Learned potentials relaxed some other structures of this formula and put them higher, and DFT didn't calculate them, so one may still be lower.", "The ground state's band edges weren't searched for again with spin–orbit coupling, so its gap with that may be too wide."]}, "run_times": {"this_property": ["Our DFT code, r²SCAN+rVV10 finite-difference Γ-point phonons with their ground state (28 atoms, 32 k-points): 84 min on 16 vCPUs (Intel Xeon).", "Our DFT code, r²SCAN DFPT permittivity and Born charges with their ground state (28 atoms, 32 k-points, 144-point k-mesh for the field's response in a reduced basis): 25 min on 16 vCPUs (AMD EPYC).", "Together these used 29 vCPU-hours."]}}